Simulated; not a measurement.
{"formula": "PuWC2", "space_group": "Pnma", "property": "orbital make-up of the electronic states", "method": {"name": "r²SCAN, with Löwdin's projections of the states", "program": "our DFT code", "known_error": "In our tests on 61 crystals, our DFT code and VASP agreed within 0.05 eV on a centre and 1 point on a share nine times in ten, but another choice of orbitals often changes a share by 10 to 60% of itself, and typically moves a centre by 0.1 eV, or by 0.3 for an early metal's d and 0.7 for a metal's p."}, "notes": ["Our DFT code projects the states on free atoms' orbitals, made orthogonal by Löwdin's method, and our own script averages over energy, so counts and shares are approximate.", "A shell's centre is the mean energy of the middle 80% of its filled states, over all its element's atoms, and its marks are the means around their 10% and 90% points. Its count includes its share of the bonds, so a formally empty shell has one too.", "Energies are from the Fermi level, and states are counted down to −12 eV, or −17 for Pu 6d, W 5d and C 2p. A shell may have gaps between its marks, so its centre is a mean and needn't be a level. Weight in a distant band can pull a mark far out, and the centre too.", "In reality the 5f states of Pu are much changed by spin–orbit coupling and by correlation, which are left out, so their figures are only a rough guide.", "Densities of states are of both spins, and are converged to about 5%, except beside narrow peaks and in dips. Those at the Fermi level are averaged over about 0.1 eV, so beside a steep edge they take in its tail.", "The rest of the states lies in shells that aren't named, such as most elements' outer s, or in no orbital, as between the atoms. Most metals' empty p shells aren't projected on, so their neighbours' counts and shares take in part of that weight.", "The d shell of Pu is wide enough to take in part of the neighbours' states, so its weight in the filled states and at the Fermi level can be too high.", "These states are calculated without spin–orbit coupling, which would split W 5d.", "The remaining notes are on the crystal's structure and ground state.", "A partly filled 5f shell has several states in r²SCAN, and a calculation can end in one that is up to 0.1 eV per atom above the lowest, with another gap and another ranking of the magnetic orders. In our tests, r²SCAN's volumes for metals with moments on plutonium ran from 6% too small to 10% too large.", "The ground state's moments on plutonium are the spins alone, without the orbital moments that spin–orbit coupling brings. The real moments on plutonium, and their order, may be quite different, and in many such metals they vanish.", "DFT can miss strong correlation in the 5f bands of plutonium, so the real states at the Fermi level may be quite different.", "r²SCAN can give a metal moments that are too large, or that the real one lacks, and can choose the wrong order."], "structure": {"cell": {"a": 5.735, "b": 3.37, "c": 10.805}, "sites": [["Pu", "4c", 0.0775, 0.25, 0.1392], ["W", "4c", 0.4134, 0.25, 0.8944], ["C", "4c", 0.1661, 0.25, 0.7493], ["C", "4c", 0.2254, 0.25, 0.4833]], "relaxed_in": "r²SCAN", "starting_structure": "a calculated one from the Materials Project"}, "values": {"filled_shells": {"Pu 6d": {"electrons_per_atom": 2.4, "centre_eV": null, "lower_mark_eV": null, "upper_mark_eV": -1.0}, "Pu 5f": {"electrons_per_atom": 5.1, "centre_eV": -1.47, "lower_mark_eV": -3.1, "upper_mark_eV": -0.5}, "W 5d": {"electrons_per_atom": 4.5, "centre_eV": null, "lower_mark_eV": null, "upper_mark_eV": -1.0}, "C 2p": {"electrons_per_atom": 3.1, "centre_eV": -3.7, "lower_mark_eV": -5.8, "upper_mark_eV": -1.4}}, "states_at_the_fermi_level_per_eV_per_atom": 0.2, "mean_states_per_eV_per_atom_in_ranges_from_the_fermi_level": {"−1.5 to 0 eV": 0.82, "−0.3 to 0 eV": 0.34, "0 to 0.3 eV": 0.85, "0 to 1.5 eV": 0.75}, "shares_at_the_fermi_level_percent": {"Pu 5f": 64, "W 5d": 18, "C 2p": 10, "Pu 6d": 6, "the rest": 2}, "states_at_the_fermi_level_per_eV_per_atom_of_its_element": {"Pu 6d": 0.053, "Pu 5f": 0.52, "W 5d": 0.15, "C 2p": 0.04}}, "ground_state": {"method": "r²SCAN", "program": "our DFT code", "energy_above_hull_meV_per_atom": 0, "magnetic_order": "antiferromagnetic"}, "notes_on_the_results": {"notes": ["Part of Pu 6d lies far down, among the s bands, which pull its lower mark down to −11.3 eV, and can pull its centre too, which comes out at −4.72 eV, so neither is given as a value.", "Part of W 5d lies far down, among the s bands, which pull its lower mark down to −9.1 eV, and can pull its centre too, which comes out at −4.02 eV, so neither is given as a value.", "Within 1.5 eV of the Fermi level the density of states, per eV and atom and averaged over about 0.1 eV, is highest (1.53) at −1.45 eV. It stays above half of that from −1.63 to −0.88 eV, which reaches beyond those 1.5 eV. Within 1.5 eV of the Fermi level it is lowest (0.18) at −0.05 eV.", "The remaining notes are on the crystal's structure and ground state.", "Spin–orbit coupling takes the ground state's density of states at the Fermi level from 0.20 to 0.32 per eV per atom."]}, "run_times": {"this_property": ["Our DFT code, r²SCAN single point with density of states (16 atoms, 264 k-points, 1,368-point k-mesh for the density of states, spin-polarised): 3.2 min on 16 vCPUs (AMD EPYC)."]}}